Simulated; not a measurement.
{"formula": "Na2Pt(OH)6", "space_group": "P-3", "property": "Seebeck coefficient against doping and temperature", "of": {"carriers": "holes"}, "method": {"name": "Boltzmann equation at a constant relaxation time, on r²SCAN's bands with spin–orbit coupling and without rVV10", "program": "The DFT code and BoltzTraP2 26.3.1", "known_error": "In our only tests with gaps over 1 eV in r²SCAN, on three oxides and TiCoSb, whose gaps reach 2.2 eV, it fell short of all 14 measured coefficients, typically by a third."}, "notes": ["BoltzTraP2 interpolated the bands from 194 k-points that symmetry leaves distinct, and misses further points near the edges by about 1 meV.", "Each mass is that of one parabolic band with as many holes and the same conductivity or Seebeck coefficient.", "The values without an axis are for grains of all orientations side by side.", "While one sign of carrier conducts, the coefficient depends on how the relaxation time changes with energy, and not on its length. The second set of values has scattering in proportion to the density of states, which in doped crystals missed measurements by more, nearly always falling short, and sometimes had the wrong sign.", "Doping only moves the Fermi level in the static crystal's bands, which is crude at 10²¹ per cm³. Phonon drag and polarons are left out, and whether the crystal can be so doped or so heated isn't calculated.", "The remaining notes are on the crystal's structure and ground state.", "In our tests on compounds of Rh, Ir, Pd, Pt or Au with oxygen or a halogen, the gap in r²SCAN+rVV10 was typically 30 to 50% narrower than HSE06's, which may itself be too wide."], "caution": "Some of these results are doubtful; see the notes after them.", "values": {"net_doping_per_cm3": [1e+18, 1e+19, 1e+20, 1e+21], "seebeck_coefficient_microvolt_per_K": {"300 K": [808, 609, 411, 213], "600 K": [831, 633, 434, 232], "900 K": [837, 639, 440, 238]}, "seebeck_coefficient_with_scattering_by_density_of_states_microvolt_per_K": {"300 K": [759, 561, 364, 180], "600 K": [840, 641, 443, 247], "900 K": [856, 658, 460, 260]}, "seebeck_coefficient_by_axis_microvolt_per_K": {"a": {"300 K": [813, 614, 416, 220], "600 K": [839, 640, 442, 240], "900 K": [843, 644, 446, 243]}, "c": {"300 K": [802, 604, 406, 206], "600 K": [823, 625, 426, 223], "900 K": [831, 633, 434, 231]}}, "conductivity_over_relaxation_time_1e18_per_ohm_m_s": {"300 K": [0.0022, 0.022, 0.21, 2.0], "600 K": [0.0012, 0.012, 0.12, 1.2], "900 K": [0.00088, 0.0088, 0.087, 0.83]}, "conductivity_over_relaxation_time_by_axis_1e18_per_ohm_m_s": {"a": {"300 K": [0.0016, 0.016, 0.15, 1.4], "600 K": [0.00095, 0.0095, 0.094, 0.9], "900 K": [0.00069, 0.0069, 0.069, 0.66]}, "c": {"300 K": [0.0034, 0.034, 0.33, 3.1], "600 K": [0.0018, 0.018, 0.18, 1.7], "900 K": [0.0013, 0.013, 0.12, 1.2]}}, "fermi_level_below_the_valence_band_top_eV": {"300 K": [-0.19, -0.13, -0.07, -0.01], "600 K": [-0.43, -0.31, -0.19, -0.07], "900 K": [-0.68, -0.5, -0.32, -0.14]}, "conductivity_mass_in_electron_masses": {"300 K": [13, 13, 13, 14], "600 K": [23, 23, 23, 24], "900 K": [32, 32, 32, 34]}, "seebeck_mass_in_electron_masses": {"300 K": [11, 11, 11, 11], "600 K": [6.8, 6.8, 6.8, 6.3], "900 K": [4.8, 4.8, 4.7, 4.4]}, "highest_power_factor_over_relaxation_time_1e10_W_per_m_K2_s": {"300 K": 8.9, "600 K": 6.2, "900 K": 4.7}, "doping_at_that_power_factor_per_cm3": {"300 K": 1e+21, "600 K": 1e+21, "900 K": 1e+21}, "seebeck_coefficient_at_that_power_factor_microvolt_per_K": {"300 K": 213, "600 K": 232, "900 K": 238}, "gap_of_these_bands_eV": 3.03}, "structure": {"cell": {"a": 5.758, "c": 4.545}, "sites": [["Na", "2d", "1/3", "2/3", -0.056], ["Pt", "1a", 0, 0, 0], ["O", "6g", 0.0216, 0.3025, 0.247], ["H", "6g", 0.1479, 0.3325, 0.4057]], "relaxed_in": "r²SCAN+rVV10", "starting_structure": "a measured one, of the deuterated compound, from the Crystallography Open Database"}, "ground_state": {"method": "r²SCAN+rVV10", "program": "dft", "energy_above_hull_meV_per_atom": 0, "magnetic_order": "none"}, "notes_on_the_results": {"notes": ["The holes are so heavy that they may hop rather than move in bands, which the calculation assumes.", "The bands have a gap of 3.03 eV, against a gap of 3.05 eV without spin–orbit coupling.", "Within 0.3 eV of their top, the valence bands have maxima at a point near k = (0.33, 0.33, 0.49) (2 valleys) and at M (one valley, 0.03 eV lower). Here k is in the reciprocal axes of the conventional cell. Valleys with a barrier of under 15 meV between them count as one.", "The highest power factor is sought among the dopings of 10¹⁷ to 10²¹ per cm³ that give the coefficient the carriers' own sign, and leave the Fermi level within 0.5 eV of the gap. At 300, 600 and 900 K it is still rising at one of those limits.", "The remaining notes are on the crystal's structure and ground state.", "Its volume ends 7% smaller than in the measured structure from which it began. The calculation leaves out thermal and zero-point expansion."]}, "run_times": {"this_property": ["r²SCAN single point, 2 runs (15 atoms): 7 s (80 k-points) and 14 s (324 k-points) on 4 vCPUs (AMD EPYC).", "r²SCAN single point with band energies (15 atoms, 80 k-points, bands at 106 k-points): 8 s on 16 vCPUs (AMD EPYC).", "r²SCAN single point with band energies, 2 runs (15 atoms, 80 k-points): 8 s (bands at 21 k-points) and 10 s (bands at 54 k-points) on 4 vCPUs (AMD EPYC).", "r²SCAN+SOC single point with band energies, 2 runs (15 atoms, 80 k-points): 10 s (bands at 58 k-points) and 11 s (bands at 164 k-points) on 16 vCPUs.", "BoltzTraP2, band interpolation and Boltzmann transport (15 atoms, 5 bands, 194 irreducible k-points): 5 s on 4 vCPUs (AMD EPYC).", "BoltzTraP2, band interpolation and search for valleys (15 atoms, 5 bands, 194 irreducible k-points): 2 s on 4 vCPUs (AMD EPYC).", "Together these used 11 vCPU-minutes."]}}